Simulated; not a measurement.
{"formula": "LaNi4Zn", "space_group": "F-43m", "property": "plasma frequency and Fermi velocity", "method": {"name": "r²SCAN", "program": "The DFT code and BoltzTraP2 26.3.1", "known_error": "In our tests on 28 metals, its plasma frequencies missed the measured ones by 13% in the median and were mostly too high, most of all in the magnets Fe and FeSn, at 1.7 and 2.6 times the measured."}, "notes": ["BoltzTraP2 interpolated the bands from 84 irreducible k-points. The sums over the Fermi surface are at 300 K, without spin–orbit coupling. The plasma frequency is Drude's, unscreened. All electrons are taken to have one mean free path λ, which isn't calculated. Correlations that make electrons heavier are left out.", "These are the figures of the magnetic order that is given, and can change much with that order."], "caution": "The crystal's structure or ground state is in some doubt; see the notes after the results.", "values": {"plasma_frequency_eV": 3.02, "rms_fermi_velocity_1e5_m_per_s": 3.41, "resistivity_times_mean_free_path_1e-16_ohm_m2": 19.1, "spin_polarisation_of_current_percent": -31}, "structure": {"cell": {"a": 7}, "sites": [["La", "4a", 0, 0, 0], ["Ni", "16e", 0.623, 0.623, 0.623], ["Zn", "4c", 0.25, 0.25, 0.25]], "relaxed_in": "r²SCAN", "starting_structure": "a calculated one from the Alexandria database"}, "ground_state": {"method": "r²SCAN", "program": "dft", "energy_above_hull_meV_per_atom": 71, "magnetic_order": "ferromagnetic", "kind_of_order_is_decided_in_this_method": false}, "notes_on_the_results": {"notes": ["The mean plasma frequency is 1.77 eV for the majority spin and 2.44 eV for the minority spin, which add in squares. In these sums the two spins have 0.09 and 0.34 states per eV and atom, with root-mean-square velocities of 4.32 and 3.11 × 10⁵ m/s. With one relaxation time, the current's spin polarisation is 31%, in favour of the minority spin.", "The remaining notes are on the crystal's structure and ground state.", "The crystal lies 71 meV per atom above another structure of this formula, one built by analogy with a form of LaNi₄Al, in space group Cmmm.", "The magnetic order is undecided, since the lowest states are too close to rank with confidence. DFT often gives a metal weak moments that the real one lacks, so this one's may not be real."]}, "run_times": {"this_property": ["r²SCAN single point with band energies, 2 runs (6 atoms, 1,024 k-points, spin-polarised): 17 s (bands at 84 k-points) and 29 s (bands at 45 k-points) on 4 vCPUs.", "r²SCAN single point with band energies (6 atoms, 1,024 k-points, bands at 320 k-points, spin-polarised): 35 s on 16 vCPUs (Intel Xeon).", "BoltzTraP2, band interpolation and Boltzmann transport, 2 runs (6 atoms, 13 bands): 5 s (45 irreducible k-points) and 6 s (84 irreducible k-points) on 4 vCPUs (AMD EPYC).", "Together these used 13 vCPU-minutes."]}}